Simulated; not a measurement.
{"formula": "Zn2SiSe4", "space_group": "I-42m", "property": "second-order optical susceptibility", "method": {"name": "r²SCAN perturbation theory to third order, for the electrons at low frequency with the ions held", "program": "The DFT code, with our own scripts for the figures over directions", "known_error": "In our tests on 17 crystals with gaps over 1.5 eV in r²SCAN, a main entry was typically 15% from the one measured with infrared light and at worst 3 times it, in NaNO₂, and small entries were far rougher."}, "notes": ["The response has local fields but no excitons, and keeps r²SCAN's own gap, which is about 2.6 eV on its k-mesh, though a mesh can miss the band edges.", "d is half of χ⁽²⁾, in Voigt's notation with x, y and z along a, b and c. Symmetry, and Kleinman's at low frequency, gives the entries that aren't listed, and all change sign in the inverted crystal.", "A powder's d is Kurtz and Perry's root mean square over orientations, which ignores phase matching. The largest d is a size, without its sign.", "The remaining notes are on the crystal's structure and ground state.", "The gap in r²SCAN is typically 20 to 30% too narrow, by our tests."], "structure": {"cell": {"a": 5.719, "c": 10.269}, "sites": [["Zn", "4d", 0, 0.5, 0.25], ["Si", "2a", 0, 0, 0], ["Se", "8i", 0.2429, 0.2429, 0.1135]], "relaxed_in": "r²SCAN", "starting_structure": "a calculated one, made by putting other elements into a structure from the Materials Project or the Crystallography Open Database and relaxing it with the learned potential PET-OMat"}, "values": {"powder_d_pm_per_V": 20.4, "largest_d_with_pump_and_harmonic_polarised_alike_pm_per_V": 27.9, "light_polarised_for_that_d": "at θ = 55° from z and φ = 45° from x", "d_pm_per_V": {"d14": 24.1}, "refractive_indices_for_light_polarised": {"across c": 2.466, "along c": 2.497}, "miller_ratio_pm_per_V": 0.151}, "ground_state": {"method": "r²SCAN", "program": "dft", "energy_above_hull_meV_per_atom": 12, "magnetic_order": "none"}, "notes_on_the_results": {"notes": ["Miller's ratio is the powder's d over the cube of the mean linear susceptibility. The run bounds its own numerical error at 0.02 pm/V in an entry of d."]}, "run_times": {"this_property": ["r²SCAN DFPT Raman tensors and χ⁽²⁾ with their ground state (7 atoms, 4×4×4 k-mesh, 6×6×6 k-mesh for the density and further k-points of its own for the field's response): 62 s on 16 vCPUs (AMD EPYC)."]}}